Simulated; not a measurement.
{"formula": "Y7Co3", "space_group": "P2_1", "property": "orbital make-up of the electronic states", "method": {"name": "r²SCAN, with Löwdin's projections of the states", "program": "our DFT code", "known_error": "In our tests on 61 crystals, our DFT code and VASP agreed within 0.05 eV on a centre and 1 point on a share nine times in ten, but another choice of orbitals often changes a share by 10 to 60% of itself, and typically moves a centre by 0.1 eV, or by 0.3 for an early metal's d and 0.7 for a metal's p."}, "notes": ["Our DFT code projects the states on free atoms' orbitals, made orthogonal by Löwdin's method, and our own script averages over energy, so counts and shares are approximate.", "A shell's centre is the mean energy of the middle 80% of its filled states, over all its element's atoms, and its marks are the means around their 10% and 90% points. Its count includes its share of the bonds, so a formally empty shell has one too.", "Energies are from the Fermi level, and states are counted down to −12 eV, or −17 for Y 4d. A shell may have gaps between its marks, so its centre is a mean and needn't be a level. Weight in a distant band can pull a mark far out, and the centre too.", "Densities of states are of both spins, and are converged to about 5%, except beside narrow peaks and in dips. Those at the Fermi level are averaged over about 0.1 eV, so beside a steep edge they take in its tail.", "The rest of the states lies in shells that aren't named, such as most elements' outer s, or in no orbital, as between the atoms. Most metals' empty p shells aren't projected on, so their neighbours' counts and shares take in part of that weight.", "The d shell of Y is wide enough to take in part of the neighbours' states, so its weight in the filled states and at the Fermi level can be too high.", "The remaining notes are on the crystal's structure and ground state.", "r²SCAN puts the magnetic metals Cr, Fe and Co too low in energy beside many of their compounds, so one that has been made can seem unstable, most of all where that element is among its competing phases."], "caution": "The crystal's structure or ground state is in some doubt; see the notes after the results.", "structure": {"cell": {"a": 9.544, "b": 6.297, "c": 9.649, "beta": 119.28}, "sites": [["Y", "2a", 0.0339, 0, 0.0724], ["Y", "2a", 0.0424, 0.931, 0.452], ["Y", "2a", 0.1719, 0.4838, 0.3397], ["Y", "2a", 0.2503, 0.7891, 0.865], ["Y", "2a", 0.3744, 0.2767, 0.753], ["Y", "2a", 0.3776, 0.2993, 0.1233], ["Y", "2a", 0.4111, 0.9614, 0.4433], ["Co", "2a", 0.1148, 0.1946, 0.8288], ["Co", "2a", 0.2835, 0.7054, 0.1639], ["Co", "2a", 0.331, 0.6843, 0.619]], "relaxed_in": "r²SCAN", "starting_structure": "a guess, made by putting other elements into another crystal's structure, and relaxing or resizing it with learned potentials"}, "values": {"filled_shells": {"Y 4d": {"electrons_per_atom": 2.1, "centre_eV": -1.47, "lower_mark_eV": -2.8, "upper_mark_eV": -0.3}, "Co 3d": {"electrons_per_atom": 8.0, "centre_eV": -1.69, "lower_mark_eV": -2.5, "upper_mark_eV": -0.8}}, "states_at_the_fermi_level_per_eV_per_atom": 0.72, "mean_states_per_eV_per_atom_in_ranges_from_the_fermi_level": {"−1.5 to 0 eV": 1.33, "−0.3 to 0 eV": 0.77, "0 to 0.3 eV": 1.12, "0 to 1.5 eV": 1.15}, "shares_at_the_fermi_level_percent": {"Y 4d": 70, "Co 3d": 15, "the rest": 15}, "states_at_the_fermi_level_per_eV_per_atom_of_its_element": {"Y 4d": 0.72, "Co 3d": 0.36}}, "ground_state": {"method": "r²SCAN", "program": "our DFT code", "energy_above_hull_meV_per_atom": 72, "magnetic_order": "antiferromagnetic", "kind_of_order_is_decided_in_this_method": false}, "notes_on_the_results": {"notes": ["Within 1.5 eV of the Fermi level the density of states, per eV and atom and averaged over about 0.1 eV, is highest (2.29) at −1.25 eV. It stays above half of that from −2.63 to −0.78 eV, which reaches beyond those 1.5 eV. Within 1.5 eV of the Fermi level it is lowest (0.72) at −0.05 eV.", "The remaining notes are on the crystal's structure and ground state.", "The crystal's relaxation began in space group P6_3mc with 20 atoms in the primitive cell, and didn't keep that symmetry.", "The magnetic order is undecided, since the lowest states are too close to rank with confidence. Only some starts reach its moments, and DFT often gives such a metal moments that the real one lacks, so this one's may not be real."]}, "run_times": {"this_property": ["Our DFT code, r²SCAN single point with density of states (40 atoms, 72 k-points, 308-point k-mesh for the density of states, spin-polarised): 50 min on 16 vCPUs (AMD EPYC)."]}}